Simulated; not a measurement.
{"formula": "Sc5MgIn6", "space_group": "Immm", "property": "magnetic ground state among collinear orders", "method": {"name": "r²SCAN", "program": "dft", "known_error": "On metals with no moment on V to Ni or in an f shell in our tests, it told rightly whether a magnet has a net moment or is an antiferromagnet in 4 of 7, gave moments to 7 of 18 that have no magnetic order, and made weak magnets' moments several times too large. Its competing phases and elements may have used any of our builds. Put on one zero, their energies agreed within 0.13 meV per atom in nine of ten, but about one magnetic run in fifty ended in another state."}, "notes": ["The moments are spins alone, and a site's is that within a sphere whose radius is about 0.4 of its atom's shortest bond.", "A label such as Sc1 counts that element's sites, in the structure's order.", "r²SCAN can give a metal moments that are too large, or that the real one lacks, and can choose the wrong order."], "caution": "Some of these results are doubtful; see the notes after them.", "values": {"magnetic_order": "antiferromagnetic", "kind_of_order_is_decided_in_this_method": true, "net_moment_μB_per_formula_unit": 0.0, "site_moments_μB": {"Sc1": [0.42, -0.42], "Sc2": [0.16, -0.16], "Sc3": [0.34, -0.34]}, "list_of_orders": [{"order": "the ground state's order (spins opposed in half of the Sc2–Sc3 pairs at 4.35 Å and none of the Sc1–Sc1 pairs at 4.51 Å)", "energy_meV_per_magnetic_atom": -6.3}, {"order": "spins opposed in all of the Sc2–Sc3 pairs at 4.35 Å and none of the Sc1–Sc1 pairs at 4.51 Å", "energy_meV_per_magnetic_atom": -4.6}, {"order": "parallel spins (0.4 μB on only 3/5 of the Sc)", "energy_meV_per_magnetic_atom": 0}]}, "structure": {"cell": {"a": 4.506, "b": 8.7, "c": 13.588}, "sites": [["Sc", "2a", 0, 0, 0], ["Sc", "4i", 0, 0, 0.3375], ["Sc", "4j", 0.5, 0, 0.1651], ["Mg", "2d", 0.5, 0, 0.5], ["In", "4h", 0, 0.2504, 0.5], ["In", "8l", 0, 0.2497, 0.1685]], "relaxed_in": "r²SCAN", "starting_structure": "a calculated one from the Alexandria database"}, "ground_state": {"method": "r²SCAN", "program": "dft", "energy_above_hull_meV_per_atom": 23}, "notes_on_the_results": {"notes": ["By their coarse meshes of k-points, the list's energies can be several meV off.", "Spins are parallel out to 4.51 Å, and opposed in half of the Sc3–Sc3 pairs at 5.42 Å and in half of the Sc1–Sc3 pairs at 6.30 Å. That leaves out the Sc atoms with smaller moments. The spins form (011) layers 1.2 to 4.9 Å apart, three up and three down.", "This is the lowest state found from 13 collinear starts. The list's distances and energies, per magnetic atom, are from rougher runs with fewer k-points, on the structure relaxed from parallel spins. With the full k-points, and relaxed only where that promised a gain, this state lies 5.2 meV per magnetic atom below parallel spins. Relaxing this order promised next to no gain, so its structure is the one to which the parallel start relaxed. The list leaves out further states, from +15.7 up. The atoms that count as magnetic here are 3/5 of the Sc."]}}